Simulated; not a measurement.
{"material": "amorphous Ag₁₇Se₈₃", "nominal_atomic_percent": {"Ag": 17.0, "Se": 83.0}, "how_its_cells_were_made": "The learned potential PET-MAD-S 1.6 cooled 6 melts of about 100 atoms (starting temperature 700 to 800 K) at 5.3 to 6.2 K/ps, under 1 GPa and with its pressure corrected to DFT's, to 45% of their starting temperature, and then to 300 K in a few ps. VASP, in r²SCAN+rVV10 without spin, then relaxed each glass's atoms and volume at 0 K. The melts were cooled under a load, which was chosen to bring six trial glasses near their measured densities. So fast a quench leaves more disorder than a real glass has, and the composition may really crystallise or unmix.", "cell": "Number 4 of 6. One cell's values scatter about the glass's.", "atoms_in_the_cell": {"Ag": 16, "Se": 81}, "structure": {"method": "A learned potential's quench, last relaxed in r²SCAN+rVV10 by our DFT code.", "cubic_cell_side_angstrom": 13.728, "positions_angstrom": {"Ag": [[3.61, 3.79, 12.32], [5.76, 2.46, 2.15], [11.54, 3.06, 13.5], [3.03, 9.94, 12.56], [13.34, 7.13, 12.66], [2.17, 12.2, 4.39], [4.22, 8.22, 3.54], [2.2, 1.39, 7.15], [5.58, 7.72, 0.29], [7.47, 3.84, 0.25], [11.34, 8.6, 11.32], [12.77, 2.14, 2.3], [5.76, 12.76, 11.23], [8.08, 7.39, 9.68], [11.88, 5.99, 3.91], [12.58, 12.09, 2.21]], "Se": [[2.21, 11.8, 1.67], [3.93, 10.34, 4.94], [13.52, 1.66, 9.51], [2.91, 3.25, 1.1], [2.46, 12.39, 9.64], [7.98, 10.17, 13.07], [13.15, 5.03, 0.67], [2.01, 6.47, 4.84], [6.94, 13.54, 13.46], [9.5, 6.72, 11.95], [12.7, 5.41, 10.66], [11.38, 8.91, 4.15], [3.75, 0.76, 3.45], [4.47, 5.99, 2.37], [12.7, 11.87, 10.19], [12.65, 13.34, 5.7], [2.93, 9.47, 6.92], [9.55, 11.82, 5.36], [3.23, 7.14, 6.75], [11.72, 3.41, 4.35], [11.66, 0.19, 9.61], [9.5, 1.63, 6.63], [4.6, 3.67, 5.53], [13.69, 2.48, 11.75], [12.14, 0.43, 0.44], [4.92, 10.33, 10.77], [9.9, 6.53, 6.4], [2.88, 7.69, 0.33], [8.59, 12.92, 8.43], [9.63, 8.45, 7.76], [6.98, 1.03, 4.1], [2.73, 2.57, 4.62], [9.21, 1.91, 4.31], [10.62, 4.73, 11.42], [6.89, 5.18, 10.63], [8.17, 3.37, 7.51], [7.86, 8.45, 3.79], [7.22, 11.31, 5.2], [5.23, 4.75, 9.07], [0.71, 9.44, 11.51], [0.84, 8.65, 2.47], [4.29, 11.46, 0.59], [12.83, 10.6, 8.17], [13.36, 2.97, 6.0], [5.86, 4.55, 3.71], [4.04, 2.69, 9.99], [2.43, 0.84, 1.36], [6.54, 8.89, 11.7], [13.35, 4.89, 7.34], [4.7, 0.34, 7.08], [13.55, 6.71, 5.83], [9.62, 3.66, 1.5], [13.44, 10.04, 0.82], [1.33, 8.37, 9.55], [8.0, 6.88, 2.05], [0.12, 0.11, 3.69], [6.87, 12.57, 3.22], [0.99, 12.83, 6.72], [10.25, 5.96, 1.77], [13.6, 9.68, 4.36], [6.65, 8.59, 7.5], [2.21, 3.46, 8.67], [7.0, 0.64, 9.45], [5.75, 1.85, 13.4], [3.25, 0.2, 11.19], [5.8, 5.42, 12.77], [9.8, 4.9, 8.13], [8.44, 10.84, 9.5], [4.25, 12.05, 8.04], [10.33, 10.91, 3.34], [5.65, 9.91, 1.75], [3.0, 6.81, 10.36], [9.08, 0.51, 12.59], [11.58, 8.68, 0.26], [6.38, 7.45, 5.54], [9.73, 10.74, 11.48], [11.95, 8.48, 8.76], [8.44, 1.91, 10.86], [0.99, 4.2, 2.2], [2.12, 6.14, 12.41], [0.39, 0.35, 12.85]]}}, "density": {"method": "The volume that VASP's r²SCAN+rVV10 gave after the learned potential's quench.", "known_error": "It was about 4% under the measured density in 32 chalcogenide glasses and films.", "g_per_cm3": 5.21}, "thermal_conductivity": {"method": "Calculated by the harmonic theory of Allen and Feldman, in r²SCAN+rVV10 without spin, by our plane-wave PAW DFT code. That relaxed the cell's atoms again at its volume, to 0.003 eV/Å, and found its force constants by perturbation theory, at 420 eV and Γ. They were interpolated to 4×4×4 wavevectors. The long-ranged forces of the Born charges are left out in this cell, where the filled and empty levels at that k-point, which may be a defect's, lie within 0.5 eV, and the levels there are smeared by 0.05 eV. A mode's diffusivity sums its couplings to the others by the heat flux, and we gave that sum's delta function a Gaussian's standard deviation of 0.34 meV, which is four spacings of the lower half of the modes. The modes have Bose–Einstein statistics, and the structure is frozen at every temperature. Anharmonicity, the long free paths of sound waves, any electrons' heat and a film's interfaces are left out.", "known_error": "It usually reads low, and it failed its check on changes. For about 35 chalcogenide glasses and films at room temperature, it gave a median of about 0.75 of the measured value, and 0.6 to 1.15 for eight in ten. Most bulk selenides read about 0.7, as did Ge₂Sb₂Te₅, the best-measured film, while one laboratory's films and two Te-rich glasses mostly read high. It followed the changes among bulk Ge–Ga–Se glasses, but among like tellurides it did worse than assuming none. Other temperatures are unchecked, and many such glasses soften or crystallise below 600 K.", "at_300_k_w_per_m_k": 0.17, "along_x_y_and_z_at_300_k_w_per_m_k": [0.159, 0.196, 0.154], "by_temperature_w_per_m_k": {"100 K": 0.157, "150 K": 0.165, "200 K": 0.168, "250 K": 0.169, "300 K": 0.17, "400 K": 0.171, "500 K": 0.171, "600 K": 0.171}}, "run_times": ["r²SCAN+rVV10 relaxation, perturbation theory and Allen–Feldman sums in our DFT code (97 atoms): 2,673 s on 16 vCPUs (AMD EPYC)."]}